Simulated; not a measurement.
{"formula": "V2Ni3", "space_group": "Cmcm", "property": "plasma frequency and Fermi velocity", "method": {"name": "r²SCAN", "program": "The DFT code and BoltzTraP2 26.3.1", "known_error": "In our tests on 28 metals, its plasma frequencies missed the measured ones by 13% in the median and were mostly too high, most of all in the magnets Fe and FeSn, at 1.7 and 2.6 times the measured."}, "notes": ["BoltzTraP2 interpolated the bands from 1056 irreducible k-points. The sums over the Fermi surface are at 300 K, without spin–orbit coupling. The plasma frequency is Drude's, unscreened. All electrons are taken to have one mean free path λ, which isn't calculated. Correlations that make electrons heavier are left out.", "These are the figures of the magnetic order that is given, and can change much with that order.", "The remaining notes are on the crystal's structure and ground state.", "r²SCAN can give a metal moments that are too large, or that the real one lacks, and can choose the wrong order."], "values": {"plasma_frequency_eV": 2.32, "rms_fermi_velocity_1e5_m_per_s": 1.84, "resistivity_times_mean_free_path_1e-16_ohm_m2": 18.4, "lowest_plasma_frequency_eV": 1.5, "highest_plasma_frequency_eV": 2.82, "resistivity_times_mean_free_path_along_best_axis_1e-16_ohm_m2": 12.3, "resistivity_times_mean_free_path_along_worst_axis_1e-16_ohm_m2": 44.6}, "structure": {"cell": {"a": 12.737, "b": 4.383, "c": 4.118}, "sites": [["V", "8g", 0.1045, 0.1947, 0.25], ["Ni", "4c", 0, 0.6724, 0.25], ["Ni", "8g", 0.2019, 0.6728, 0.25]], "relaxed_in": "r²SCAN", "starting_structure": "a calculated one from the Open Quantum Materials Database"}, "ground_state": {"method": "r²SCAN", "program": "dft", "energy_above_hull_meV_per_atom": 27, "magnetic_order": "antiferromagnetic"}, "notes_on_the_results": {"notes": ["The plasma frequency is 2.82 eV along b, 2.45 along c and 1.50 along a, with a root mean square of 2.32. On their own k-mesh, these sums have 0.70 states per eV and atom at the Fermi level.", "The resistivity times λ is 12.3 × 10⁻¹⁶ Ω m² along b, 16.9 along c and 44.6 along a, with a harmonic mean of 18.4."]}, "run_times": {"this_property": ["r²SCAN single point with band energies, 14 runs (20 atoms, 384 k-points, spin-polarised): from 46 s (bands at 70 k-points) to 99 s (bands at 264 k-points) on 16 vCPUs (AMD EPYC), summing to 18 min.", "BoltzTraP2, band interpolation and Boltzmann transport, 4 runs (20 atoms, 28 bands): from 6 s (70 irreducible k-points) to 15 s (1,056 irreducible k-points) on 4 vCPUs (AMD EPYC), summing to 40 s.", "Together these used 4.9 vCPU-hours."]}}